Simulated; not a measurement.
{"material": "Lu on Ga₂AsSb(001)", "family": "semiconductors under one contact", "design": {"semiconductor": "Ga2AsSb", "face": "(001)", "contact": "Lu"}, "name": "Lu on Ga₂AsSb(001)", "semiconductor": "Ga2AsSb", "semiconductor_face": "(001)", "contact": "Lu", "contact_structure": "hcp", "contact_space_group": "P6_3/mmc", "spin": "none, so any magnetic order is left out", "terminating_element": null, "segregated_element": null, "method": "Periodic cells of alternating semiconductor and contact, each with two interfaces and its own orientation of the contact, which takes the strain. The learned potential PET-MAD chose each cell's endings and arrangement. Our DFT code then relaxed all but the semiconductor's middle in r²SCAN (PAW, 480 eV). A barrier joins r²SCAN's Fermi level to the bulk's HSE06 band edges through the electrostatic potential in that middle, with spin–orbit coupling in the valence edge. It and the interface energy are means of the cell's two interfaces. The interface energy is against the bulk semiconductor and the strained contact, whose strain energy is the learned potential's, at the chemical potentials given, which are in the middle of any range that is left free, and against the pure element for any added atoms. That with no reservoir has each cell at the potentials that favour it least, of those that the two crystals allow with the difference between the two mixed elements held as given. A relaxation has settled once its forces are under 0.12 eV/Å and the next step promises under 0.03 eV, or once they are under 0.35 eV/Å and two steps have gained under 0.03 eV.", "check_against_measurements": {"summary": "The calculated electron barriers were compared with 84 published values, for cleanly laid metals and a few silicides on 16 semiconductors, and their difference between two semiconductors under one contact was 0.42 eV off (root mean square), or 0.38 eV without two partly finished cases. Diamond, SiC, GaN and ZnO were then set aside, as their barriers had been 0.6 to 1.2 eV off in separate checks of changing the contact, and on the other eleven it was 0.30 eV off, against 0.58 eV for predicting none, with barriers that were 0.16 eV too low on average, and nearly 0.4 eV on ZnS, ZnTe and CdTe. The difference between two contacts on one III–V crystal was worse than predicting none, and so was that between two nitrides or other such compounds on Si or Ge. On Ge, counting a later comparison, six of the seven contacts that were calculated under 0.35 eV measure 0.49 to 0.60. The ordered alloys, InAs, GaSb, AlSb, AlP, BP, BAs, BeTe, CdSe, the polar faces of CdS, compound contacts on any of these but Si and Ge, hole barriers, interface energies and the effect of changing the face are unchecked.", "properties": {"electron barrier": {"bar": "missed, with an error in a change of 0.42 eV, against a bar of 0.40 and 1.50 for predicting no change, once two partly finished cases are counted", "least_change_taken_as_resolved": "0.45 eV"}}, "failed": {"a barrier's change between two contacts on one III–V crystal": "an error in a change of 0.22 eV, against a bar of 0.40 and 0.17 for predicting no change", "a barrier's change between two nitrides or other such compounds on Si or Ge": "an error in a change of 0.36 eV, against a bar of 0.40 and 0.26 for predicting no change"}}, "known_limit": "Where our DFT code holds a lanthanide's 4f shell in the core, it uses pslibrary's PAW files with an added f projector. That projector was set by agreement with VASP, so a repeat in VASP isn't wholly independent.", "notes": ["arsenic's chemical potential is against its layers as r²SCAN relaxed them, which lie much further apart than in grey arsenic", "the 4f electrons of Lu are held in the core, as for a trivalent atom", "every interface is clean and at 0 K; the search lets the outer 3 to 4 Å of each crystal mix, which for a reactive metal can take up most or all of the contact, as that may be only 11 Å thick", "the search is short and can miss the lowest arrangement, and the barriers have no image lowering or band bending", "the k-mesh is shifted to leave out the zone's centre, so states at a band's very edge aren't sampled; a negative barrier means that the Fermi level lies in the band, and its size is rough", "VASP supplied the band edges' small steps from the k-mesh to the true extrema, and the spin–orbit shift", "the two mixed elements' chemical potentials differ as the energies of formation of GaAs and GaSb do, or as nearly as the contact allows", "Ga₂AsSb is an ordered crystal, which stands for the alloy with equal parts", "a parent compound's calculated gap is 0.2 to 0.4 eV too narrow, so this crystal's is probably narrower than the real alloy's"], "caution": "Some of these results are doubtful; see the notes after them.", "electron_barrier_eV": -0.26, "hole_barrier_eV": 0.67, "hse06_band_gap_eV": 0.41, "interface_energy_J_per_m2": -2.91, "interface_energy_with_no_reservoir_J_per_m2": -2.82, "values_are": "means over the cells", "cells_without_a_result": 0, "barrier_standard_error_eV": 0.14, "barrier_standard_error_is": "from the 0.14 eV by which such a contact's cells usually scatter", "chemical_potentials_against_the_elements_eV": {"Ga": -0.2, "As": -0.63, "Sb": -0.2, "Lu": 0.0}, "cells": [{"contact_face": "(0001)", "contact_strains_percent": [0.7, -3.1], "area_angstrom2": 52.3, "formula": "As15Ga24Lu38Sb12", "electron_barrier_eV": -0.26, "hole_barrier_eV": 0.67, "interface_energy_J_per_m2": -2.91, "rough_electron_barriers_at_the_semiconductors_upper_and_lower_faces_from_the_field_in_its_middle_eV": [-0.31, -0.21], "k_mesh": [6, 4, 1], "largest_force_eV_per_angstrom": 0.094, "relaxation_settled": true, "thickest_mixed_layer_angstrom": 5.0, "contact_atoms": 38, "contact_atoms_over_3.6_angstrom_from_the_semiconductors": 15, "structure_from_the_learned_potential": {"lattice_angstrom": [[4.176, 4.176, 0.0], [-8.351, 4.176, 0.0], [-1.77, 2.779, 44.189]], "species": ["Lu", "Lu", "Lu", "Lu", "Lu", "As", "As", "As", "Lu", "Lu", "Lu", "Ga", "Ga", "Lu", "Ga", "Lu", "Lu", "Lu", "Sb", "Sb", "Sb", "Ga", "Ga", "Ga", "As", "As", "As", "Ga", "Ga", "Ga", "Sb", "Sb", "Sb", "Ga", "Ga", "Ga", "As", "As", "As", "Ga", "Ga", "Ga", "Sb", "Sb", "Sb", "Ga", "Ga", "Ga", "As", "As", "As", "Ga", "Ga", "Ga", "Sb", "Sb", "Sb", "Ga", "Ga", "Ga", "Lu", "Lu", "Lu", "Lu", "Lu", "Lu", "As", "As", "As", "Lu", "Lu", "Lu", "Lu", "Lu", "Lu", "Lu", "Lu", "Lu", "Lu", "Lu", "Lu", "Lu", "Lu", "Lu", "Lu", "Lu", "Lu", "Lu", "Lu"], "cartesian_positions_angstrom": [[-3.217, 4.379, -18.336], [-0.666, 1.655, -18.214], [2.452, 2.7, -18.186], [0.105, 5.202, -18.189], [-6.515, 3.414, -18.183], [0.109, 3.291, -16.102], [-4.314, 3.133, -16.119], [-4.192, 7.278, -16.016], [-1.946, 5.287, -15.206], [-6.534, 5.148, -15.161], [-2.171, 1.436, -14.966], [-4.24, 3.834, -13.674], [0.295, 3.63, -13.62], [-4.335, 6.789, -13.335], [-0.122, 1.235, -12.911], [-2.037, 4.061, -11.821], [-6.197, 4.238, -11.476], [1.981, 4.192, -11.249], [-4.213, 2.104, -10.527], [-4.109, 6.274, -10.383], [-0.041, 2.114, -10.241], [-4.158, 4.107, -8.688], [-0.011, 4.322, -8.612], [-4.167, 8.341, -8.598], [-6.24, 4.175, -7.3], [2.088, 4.175, -7.272], [-2.101, 4.189, -7.292], [-2.092, 6.271, -5.897], [-6.265, 6.257, -5.895], [-2.082, 2.102, -5.897], [-4.176, 2.088, -4.326], [-4.176, 6.264, -4.326], [0.0, 2.088, -4.326], [-4.176, 4.176, -2.748], [0.0, 0.0, -2.748], [0.0, 4.176, -2.748], [-6.264, 4.176, -1.374], [2.088, 4.176, -1.374], [-2.088, 4.176, -1.374], [-2.088, 6.264, 0.0], [-6.264, 6.264, 0.0], [-2.088, 2.088, 0.0], [-4.176, 2.088, 1.579], [-4.176, 6.264, 1.579], [0.0, 2.088, 1.579], [-4.176, 4.176, 3.158], [0.0, 0.0, 3.158], [0.0, 4.176, 3.158], [-6.264, 4.176, 4.531], [2.088, 4.176, 4.531], [-2.088, 4.176, 4.531], [-2.088, 6.265, 5.884], [-6.268, 6.265, 5.883], [-2.091, 2.09, 5.882], [-0.007, 2.082, 7.55], [-4.18, 6.254, 7.548], [-4.178, 2.08, 7.552], [-0.013, -0.009, 9.381], [-0.006, 4.175, 9.389], [-4.186, 4.169, 9.386], [2.078, 2.081, 9.882], [-2.09, 2.096, 9.898], [-2.095, 6.26, 9.888], [0.0, 0.011, 12.135], [0.011, 4.174, 12.145], [-4.186, 4.186, 12.149], [-2.107, 6.263, 12.686], [2.039, 2.028, 12.68], [-2.043, 2.16, 12.711], [-0.001, 2.072, 14.964], [-2.378, 4.493, 15.01], [-5.928, 3.773, 15.03], [-4.975, 6.973, 15.085], [0.833, 5.499, 15.131], [-7.741, 4.366, 17.759], [-4.368, 5.15, 17.751], [-1.868, 2.666, 17.789], [1.454, 3.497, 17.754], [-1.091, 6.033, 17.781], [-4.991, 7.087, 20.501], [-5.825, 3.753, 20.494], [0.844, 5.41, 20.495], [0.02, 2.08, 20.499], [-2.494, 4.575, 20.511], [-7.698, 4.388, 23.198], [-4.375, 5.186, 23.249], [-1.882, 2.638, 23.23], [1.431, 3.546, 23.247], [-1.09, 6.033, 23.228]]}, "structure_relaxed_in_r2scan": {"lattice_angstrom": [[4.176, 4.176, 0.0], [-8.351, 4.176, 0.0], [-1.709, 2.848, 44.273]], "species": ["Lu", "Lu", "Lu", "Lu", "Lu", "As", "As", "As", "Lu", "Lu", "Lu", "Ga", "Ga", "Lu", "Ga", "Lu", "Lu", "Lu", "Sb", "Sb", "Sb", "Ga", "Ga", "Ga", "As", "As", "As", "Ga", "Ga", "Ga", "Sb", "Sb", "Sb", "Ga", "Ga", "Ga", "As", "As", "As", "Ga", "Ga", "Ga", "Sb", "Sb", "Sb", "Ga", "Ga", "Ga", "As", "As", "As", "Ga", "Ga", "Ga", "Sb", "Sb", "Sb", "Ga", "Ga", "Ga", "Lu", "Lu", "Lu", "Lu", "Lu", "Lu", "As", "As", "As", "Lu", "Lu", "Lu", "Lu", "Lu", "Lu", "Lu", "Lu", "Lu", "Lu", "Lu", "Lu", "Lu", "Lu", "Lu", "Lu", "Lu", "Lu", "Lu", "Lu"], "cartesian_positions_angstrom": [[-3.29, 4.331, -18.376], [-0.627, 1.623, -18.155], [2.447, 2.689, -18.197], [0.074, 5.132, -18.161], [-6.545, 3.341, -18.167], [0.15, 3.244, -16.015], [-4.39, 3.122, -16.134], [-4.226, 7.259, -16.026], [-1.996, 5.239, -15.26], [-6.549, 5.075, -15.143], [-2.212, 1.422, -14.995], [-4.183, 3.869, -13.68], [0.683, 3.425, -13.511], [-4.412, 6.83, -13.322], [-0.294, 1.235, -12.881], [-1.875, 3.906, -11.932], [-6.21, 4.324, -11.558], [1.979, 4.241, -11.108], [-4.227, 2.165, -10.68], [-4.073, 6.313, -10.415], [-0.004, 2.104, -10.197], [-4.178, 4.119, -8.745], [-0.034, 4.414, -8.643], [-4.174, 8.316, -8.581], [-6.243, 4.178, -7.285], [2.078, 4.19, -7.258], [-2.12, 4.199, -7.298], [-2.095, 6.268, -5.901], [-6.267, 6.258, -5.9], [-2.079, 2.114, -5.903], [-4.176, 2.088, -4.326], [-4.176, 6.264, -4.326], [0.0, 2.088, -4.326], [-4.176, 4.176, -2.748], [0.0, 0.0, -2.748], [0.0, 4.176, -2.748], [-6.264, 4.176, -1.374], [2.088, 4.176, -1.374], [-2.088, 4.176, -1.374], [-2.088, 6.264, 0.0], [-6.264, 6.264, 0.0], [-2.088, 2.088, 0.0], [-4.176, 2.088, 1.579], [-4.176, 6.264, 1.579], [0.0, 2.088, 1.579], [-4.176, 4.176, 3.158], [0.0, 0.0, 3.158], [0.0, 4.176, 3.158], [-6.264, 4.176, 4.531], [2.088, 4.176, 4.531], [-2.088, 4.176, 4.531], [-2.084, 6.264, 5.877], [-6.264, 6.263, 5.882], [-2.081, 2.088, 5.882], [0.005, 2.085, 7.53], [-4.169, 6.268, 7.517], [-4.172, 2.078, 7.519], [0.023, -0.002, 9.38], [0.006, 4.171, 9.383], [-4.166, 4.171, 9.348], [2.104, 2.087, 9.942], [-2.073, 2.083, 9.948], [-2.073, 6.256, 9.914], [0.008, 0.007, 12.152], [0.063, 4.157, 12.158], [-4.153, 4.179, 12.133], [-2.049, 6.266, 12.7], [2.072, 1.988, 12.749], [-2.014, 2.179, 12.762], [-0.016, 2.098, 14.996], [-2.348, 4.528, 15.005], [-5.945, 3.789, 15.027], [-5.004, 7.025, 15.14], [0.769, 5.576, 15.138], [-7.79, 4.349, 17.83], [-4.43, 5.136, 17.797], [-1.937, 2.635, 17.843], [1.388, 3.485, 17.823], [-1.16, 6.006, 17.827], [-4.993, 7.097, 20.563], [-5.835, 3.756, 20.536], [0.839, 5.414, 20.542], [0.01, 2.09, 20.556], [-2.519, 4.592, 20.555], [-7.711, 4.366, 23.242], [-4.4, 5.15, 23.297], [-1.922, 2.606, 23.285], [1.398, 3.517, 23.28], [-1.134, 5.996, 23.282]]}}], "notes_on_the_results": {"notes": ["in cell 1 the two interfaces together are rich in the semiconductor's anions, as the search could choose among a face's endings and add atoms; a real contact with fewer to draw on could have another barrier", "at electron barriers under 0.19 eV the Fermi level is inside r²SCAN's own conduction band, whose electrons may hold the barrier up", "in its cell the two crystals have mixed, so the interface isn't abrupt: the barrier there is that of the mixed layer found, and not of the contact's own crystal and face, and the interface energy includes the heat of that reaction, as far as this thin cell and short search let it go", "the search could add or remove atoms at the chemical potentials given, as if from a reservoir, and the interface energy includes what that gained; had the two crystals been their only source, with pure elements left over or the alloy's proportions shifted, the same cells would give −2.82 J/m², or less if those elements reacted in turn", "along (001) this ordered alloy is a stack of pure planes, and the search tried only three of each face's four endings, so which parent compound's layer meets the contact, and a surplus of up to a plane, may come from that limit or from only a slight preference"]}, "run_times": ["structure search with the learned potential PET-MAD (89 atoms): 444 s on 16 vCPUs (AMD EPYC).", "r²SCAN relaxation in our DFT code (89 atoms): 444 s on 16 vCPUs (AMD EPYC).", "r²SCAN single point in our DFT code (89 atoms): 970 s on 16 vCPUs (AMD EPYC)."]}